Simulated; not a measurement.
{"formula": "Nd2O2(O2)", "space_group": "C2/m", "property": "refractive index and optical absorption", "method": {"name": "r²SCAN by independent particles, moved to HSE06's gap, without excitons, local fields, phonons or spin–orbit coupling", "program": "our DFT code"}, "notes": ["Local fields, which are strong in a molecule or a molecular ion, would lower the index most along its bonds, and can halve the birefringence. The 4f electrons of Nd are held in the core, so every transition from or to them is missing, and the real crystal can absorb light below these onsets.", "Coordinates of k are in the reciprocal axes of the conventional cell.", "The remaining notes are on the crystal's structure and ground state.", "Nd is calculated as trivalent, with its 4f electrons held in the core, so their moment and levels are left out. Its PAW file is pslibrary's, regenerated with an added f projector that was set by agreement with VASP.", "The gap in r²SCAN is usually too narrow, but the 4f levels that are left out, above all Pr's and Tb's, can really lie inside a wide gap, and make the real one narrower still."], "values": {"refractive_index_at_long_wavelengths": 1.96, "electronic_permittivity": 3.83, "refractive_index_at_589_nm": 1.99, "refractive_index_at_589_nm_by_polarisation": {"at 42° from c": 1.95, "along b": 1.96, "at 35° from a": 2.06}, "birefringence_at_long_wavelengths": 0.101, "birefringence_at_589_nm": 0.109, "abbe_number": 43, "onset_of_direct_absorption_at_1_per_μm_eV": 5.51, "onset_above_band_gap_eV": 0.25, "onset_of_direct_absorption_at_10_per_μm_eV": 5.79, "direct_absorption_at_589_nm_per_μm": 0, "efficiency_of_an_ideal_solar_cell_0.5_μm_thick_by_direct_absorption_percent": 0.0}, "structure": {"cell": {"a": 6.719, "b": 4.035, "c": 6.518, "beta": 97.93}, "sites": [["Nd", "4i", 0.1984, 0, 0.2311], ["O", "4i", 0.1525, 0, 0.8583], ["O", "4i", 0.4226, 0, 0.5714]], "relaxed_in": "r²SCAN", "starting_structure": "a calculated one from the Materials Project"}, "ground_state": {"method": "r²SCAN", "program": "our DFT code", "energy_above_hull_meV_per_atom": 0, "magnetic_order_without_4f_moments": "none"}, "notes_on_the_results": {"notes": ["Every transition is moved up by 1.16 eV, which makes the least direct gap 5.48 eV, as in HSE06. The band gap in HSE06 is 5.26 eV, and without phonons nothing is absorbed between the two.", "The transition across r²SCAN's least direct gap, at a point near k = (0.98, 0.31, −0.53), is weak: its Kane energy 2|p|²/m is 0.06 eV, as a mean over polarisations. The first transition at that point whose mean Kane energy is 1 eV or more lies 1.34 eV higher.", "Some polarisation reaches 1 per μm at 5.49 eV, and at 5.75 eV all of them do, a spread of 0.26 eV. The first polarisation lies along b and the last at 31° from c, 90° apart.", "Up to 12 eV, the mean ε₂, smoothed, has peaks of 4.4 at 7.7 eV, 5.7 at 9.0 eV and 10 at 11.3 eV.", "The onsets share the error of HSE06's gap. In our tests on crystals other than halides to which it gave 4 to 6 eV, HSE06 missed 14 measured band gaps by 0.4 eV on average, nearly always too narrow, and 28 edges of absorption by as much, either way."], "on_the_method": {"known_error": "We have no test with 4f electrons held in the core, and in our tests on 54 other crystals with direct gaps over 1.2 eV, it missed the refractive index measured below the gap by 3% on average."}}, "run_times": {"this_property": ["Our DFT code, HSE06 single point with band energies (6 atoms, 64 k-points, bands at 11 k-points): 59 s on 16 vCPUs (AMD EPYC).", "Our DFT code, r²SCAN single point with independent-particle optics, 2 runs (6 atoms, 196 k-points): 9 s (1 k-point for the optics, 22 empty bands) and 66 s (30 empty bands) on 4 vCPUs (AMD EPYC).", "Together these used 21 vCPU-minutes."]}}